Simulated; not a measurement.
{"formula": "TlInICl", "space_group": "R3m", "property": "orbital make-up of the electronic states", "method": {"name": "r²SCAN+rVV10, with Löwdin's projections of the states", "program": "our DFT code", "known_error": "In our tests on 61 crystals, our DFT code and VASP agreed within 0.05 eV on a centre and 1 point on a share nine times in ten, but another choice of orbitals often changes a share by 10 to 60% of itself, and typically moves a centre by 0.1 eV, or by 0.3 for an early metal's d and 0.7 for a metal's p."}, "notes": ["Our DFT code projects the states on free atoms' orbitals, made orthogonal by Löwdin's method, and our own script averages over energy, so counts and shares are approximate.", "A shell's centre is the mean energy of the middle 80% of its filled states, over all its element's atoms, and its marks are the means around their 10% and 90% points. Its count includes its share of the bonds, so a formally empty shell has one too.", "Energies are from the valence-band top, and states are counted down to −17 eV. A shell may have gaps between its marks, so its centre is a mean and needn't be a level. Weight in a distant band can pull a mark far out, and the centre too.", "The shares of the highest filled and the lowest empty state are means over any states that are degenerate with them. Those within 0.3 eV can differ, since a flatter band nearby can outweigh that state.", "The rest of the states lies in shells that aren't named, such as most elements' outer s, or in no orbital, as between the atoms.", "These states are calculated without spin–orbit coupling, which would split I 5p, In 5p and Tl 6p.", "The remaining notes are on the crystal's structure and ground state.", "Without spin–orbit coupling, the gap in r²SCAN+rVV10 of a halide of Tl or Pb is typically about 10% too narrow.", "With spin–orbit coupling a gap in r²SCAN+rVV10 is usually too narrow, so it needn't be nearer the real one than the gap without."], "structure": {"cell": {"a": 4.523, "c": 24.493}, "sites": [["Tl", "3a", 0, 0, 0], ["In", "3a", 0, 0, 0.1501], ["I", "3a", 0, 0, 0.5732], ["Cl", "3a", 0, 0, 0.7432]], "relaxed_in": "r²SCAN+rVV10", "starting_structure": "a calculated one from the Alexandria database"}, "values": {"filled_shells": {"Tl 6s": {"electrons_per_atom": 1.9, "centre_eV": -4.92, "lower_mark_eV": -6.0, "upper_mark_eV": -1.8}, "Tl 6p": {"electrons_per_atom": 0.9, "centre_eV": null, "lower_mark_eV": null, "upper_mark_eV": -1.3}, "In 5s": {"electrons_per_atom": 1.9, "centre_eV": -2.99, "lower_mark_eV": -5.2, "upper_mark_eV": -0.8}, "In 5p": {"electrons_per_atom": 0.9, "centre_eV": null, "lower_mark_eV": null, "upper_mark_eV": -2.1}, "I 5p": {"electrons_per_atom": 5.2, "centre_eV": -2.48, "lower_mark_eV": -4.5, "upper_mark_eV": -1.2}, "Cl 3p": {"electrons_per_atom": 5.4, "centre_eV": -3.31, "lower_mark_eV": -5.0, "upper_mark_eV": -1.8}}, "shares_within_0.3_eV_of_the_valence_band_top_percent": {"I 5p": 37, "In 5s": 31, "Cl 3p": 14, "Tl 6s": 13, "Tl 6p": 2, "In 5p": 1, "the rest": 1}, "shares_within_0.3_eV_of_the_conduction_band_bottom_percent": {"Tl 6p": 43, "In 5p": 34, "Cl 3p": 6, "I 5p": 2, "In 5s": 2, "Tl 6s": 1, "the rest": 13}, "shares_of_the_highest_filled_state_percent": {"I 5p": 38, "In 5s": 31, "Cl 3p": 15, "Tl 6s": 14, "the rest": 1}, "shares_of_the_lowest_empty_state_percent": {"Tl 6p": 42, "In 5p": 33, "Cl 3p": 7, "In 5s": 2, "I 5p": 2, "Tl 6s": 1, "the rest": 14}}, "ground_state": {"method": "r²SCAN+rVV10", "program": "our DFT code", "energy_above_hull_meV_per_atom": 86, "magnetic_order": "none"}, "notes_on_the_results": {"notes": ["Part of Tl 6p lies far down, among the s bands, which pull its lower mark down to −14.0 eV, and can pull its centre too, which comes out at −4.66 eV, so neither is given as a value.", "Part of In 5p lies far down, among the s bands, which pull its lower mark down to −13.9 eV, and can pull its centre too, which comes out at −4.68 eV, so neither is given as a value."]}, "run_times": {"this_property": ["Our DFT code, r²SCAN+rVV10 single point with density of states (4 atoms, 7×7×7 k-mesh, 14×14×14 k-mesh for the density of states): 24 s on 16 vCPUs (Intel Xeon)."]}}